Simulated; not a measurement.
{"formula": "BiCuMgS3", "space_group": "P2_1/m", "property": "band gap", "method": {"name": "HSE06, without phonons or spin–orbit coupling, but for the values that name the coupling", "program": "dft", "known_error": "In our tests on 56 compounds of Tl, Pb or Bi, HSE06 without spin–orbit coupling missed the measured gap by 0.5 eV on average, and was usually too wide."}, "notes": ["The change that spin–orbit coupling makes to the gap is from HSE06 made self-consistent with it.", "The gap with the coupling is the one to compare with measurement.", "In our tests on 16 gaps under 4 eV, HSE06 with the coupling was 0.2 eV narrower than measured on average, and it can be 1 eV narrower in an ionic crystal.", "Coordinates of k are in the reciprocal axes of the conventional cell.", "The remaining notes are on the crystal's structure and ground state.", "The ground state's two gaps alone don't show whether spin–orbit coupling has inverted the bands."], "structure": {"cell": {"a": 7.793, "b": 3.857, "c": 8.235, "beta": 103.99}, "sites": [["Bi", "2e", 0.1905, 0.25, 0.2154], ["Cu", "2e", 0.0888, 0.25, 0.566], ["Mg", "2e", 0.6665, 0.25, 0.1682], ["S", "2e", 0.0993, 0.25, 0.8631], ["S", "2e", 0.5734, 0.25, 0.8517], ["S", "2e", 0.766, 0.25, 0.4816]], "relaxed_in": "r²SCAN", "starting_structure": "a calculated one from the Alexandria database"}, "values": {"band_gap_eV": 1.31, "gap_type": "direct", "valence_top_at": "zone-boundary point k = (0.5, 0, −0.5)", "conduction_bottom_at": "zone-boundary point k = (0.5, 0, −0.5)", "least_direct_gap_eV": 1.31, "band_gap_with_spin_orbit_eV": 0.61, "least_direct_gap_with_spin_orbit_eV": 0.61}, "ground_state": {"method": "r²SCAN", "program": "dft", "energy_above_hull_meV_per_atom": 78, "band_gap_eV": 0.76, "band_gap_with_spin_orbit_eV": 0.17, "magnetic_order": "none"}, "run_times": {"this_property": ["HSE06 single point with band energies, 3 runs (12 atoms): from 19 s (30 k-points, bands at 8 k-points) to 38 s (72 k-points, bands at 6 k-points) on 16 vCPUs (AMD EPYC), summing to 83 s.", "HSE06+SOC single point with band energies, 2 runs (12 atoms, 48 k-points): 79 s (bands at 1 k-point) and 1.7 min (bands at 5 k-points) on 32 vCPUs (AMD EPYC).", "Together these used 2.0 vCPU-hours."]}}